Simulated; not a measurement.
{"film": "amorphous In–Ga oxide (In:Ga = 3:1)", "defect": "one H in an oxygen vacancy", "method": "Plane-wave PAW DFT in VASP 6.6.1, with the potentials In_d, Ga_d_GW, Zn, O and H, at 450 eV, in a periodic amorphous cell of about 72 metal atoms, made self-consistent at the one k-point (¼, ¼, ¼). Each run begins with a rough one in PBEsol, which in a charged cell gives a BRMIX warning, as it starts from neutral atoms. Every run is a single point at a structure that r²SCAN relaxed in our DFT code, in a cell that a learned potential had quenched. A defect's structure is a minimum from a search about one site. It needn't be the lowest there, nor its charge the stable one. The cell has one defect for about 100 O, and a uniform background cancels any charge. Its O are matched to the perfect film's by the least movement, which also names any vacant site, and a distance from the defect is from the nearest of that site and its H. r²SCAN and LAK are meta-GGAs, and HSE06 is a screened hybrid. A quadrupole coupling, as NMR sees it, is C_Q = eQV_zz/h, where V_zz is the largest principal value in size of the electric field gradient at the nucleus, with the atoms at rest and no spin. η is that tensor's asymmetry, from 0 to 1, and near 1 the sign of C_Q means little. Q is 2.85783 for ²H, −25.58 for ¹⁷O, 772 for ¹¹⁵In, 107 for ⁷¹Ga and 122 for ⁶⁷Zn, in mb (Pyykkö, Mol. Phys. 116, 1328, 2018), the last good to 8%. The cores are frozen, so their polarisation is left out. The atoms described are any H, any hydroxyl's O, the nearest metal to any H on metal and, where electrons are trapped, the nearby metal or pair of metals whose spheres gain most s electrons in r²SCAN. Beside an H, those must also match the metals that hold the electrons in our DFT code. If that leaves no O or no metal, the most changed one is added, which is that within 4 Å whose 1s level the defect moves most, up or down. In, Ga and Zn count as bonded to O within 2.65, 2.35 and 2.5 Å, and to H within 2.45, 2.2 and 2.25, and H to O within 1.3.", "film's_making": "The film is modelled by 8 cubic, periodic and stoichiometric cells of 180 atoms, with no surface and no hydrogen of their own. A learned potential cooled each from a melt, at 10 K/ps from 1,900 to 700 K, at no pressure. r²SCAN relaxed the cells to zero pressure, though a cube keeps a shear stress of about 1 GPa, and aged them: it put a vacancy (neutral, and +2) or a proton at each O, or a hydride beside each metal atom, relaxed, undid that and relaxed again, and kept any form that was over 0.04 eV lower with no O–O or metal–metal bond. A wider search can still find lower ones. A sputtered or ALD film isn't made so, and its structure may differ.", "known_errors": "Against PySCF's r²SCAN with all electrons in 11 small molecules, the gradients at In, Ga and Zn were on average 10 to 12% too small with the usual potentials, and 2 to 4% with semicore ones, which free the next s and p shells. With either they were about 4% too small at O, and 3% too large at H. In four cells of amorphous InGaZnO₄, semicore potentials raised In's by 10%, Ga's by 9% and Zn's by 4%. No value here is corrected for that. In five defects' cells with the usual potentials, a cutoff of 600 eV or four k-points moved an element's in r²SCAN by under 1% on average. No larger cell was tried, and no second code has repeated a film.", "lab_check": "Against seven measured couplings of Zn, Ga and O in crystalline oxides and hydroxides, r²SCAN's median miss was 20%, which misses our bar of 15%, LAK's 20% and HSE06's 18%. r²SCAN's were 20 to 26% too small at three Ga, 43% at the one Zn, and up to 17% too large at three O. With semicore potentials, which we tried afterwards, its median miss was 18%. We found none at In or H, or in a film.", "series": "Quadrupole couplings: single H atoms in oxygen vacancies in amorphous In–Ga oxide (In:Ga = 3:1)", "cell": {"name": "cell 1, site 87", "atoms_with_no_defect": "In54 Ga18 O108", "side_Å": 13.27, "film's_density_g/cm³": 6.51}, "charge": "+1", "hydrogen_is": "H on metal", "metals_about_the_vacant_site_in_the_perfect_film": "In3Ga", "atoms_within_4_Å_of_the_defect_or_described_below,_by_their_numbers_in_this_cell,_xyz_in_Å": "the vacant site: -0.41 -0.39 0.31; H 179: 0.00 0.00 0.00; Ga 68: -0.96 0.88 -0.91; In 2: -1.28 -2.24 -0.76; In 1: 1.06 -1.23 1.98; O 116: -2.71 -1.27 0.37; O 85: 1.51 0.86 2.02; O 163: -1.35 -0.32 -2.31; O 144: -2.32 1.59 0.12; In 11: -2.47 0.53 1.93; O 106: -0.71 -0.66 3.09; O 136: 0.04 -3.07 1.25; O 117: 0.64 -2.72 -1.34; O 139: -0.43 2.26 -2.01; O 86: 3.05 0.60 -1.16; O 137: 2.73 -1.89 0.78; In 49: 1.45 -1.51 -2.73; O 167: -1.17 2.01 2.87; In 38: 0.61 2.87 2.12; O 174: 1.41 0.35 -3.54", "nuclei": [{"nucleus": "²H of atom 179", "is": "an H on metal", "neighbours_(and_how_many_O_each_metal_has)": "Ga at 1.59 Å (3 O); nearest O at 2.67 and 2.70 Å", "C_Q_MHz": {"r²SCAN": 0.073, "LAK": 0.076, "HSE06": 0.074}, "η": {"r²SCAN": 0.04, "LAK": 0.05, "HSE06": 0.04}}, {"nucleus": "¹⁷O of atom 117", "is": "the most changed O within 4 Å", "neighbours_(and_how_many_O_each_metal_has)": "In at 2.02 Å (4 O), In at 2.06 Å (6 O), In at 2.22 Å (6 O)", "from_the_defect_Å": 3.05, "in_the_perfect_film": "In at 2.02 Å (4 O), In at 2.09 Å (6 O), In at 2.21 Å (6 O)", "moved_from_there_Å": 0.15, "in_the_perfect_film_in_r²SCAN": {"C_Q_MHz": 5.1, "η": 0.39}, "C_Q_MHz": {"r²SCAN": 5.58, "LAK": 5.21, "HSE06": 5.84}, "η": {"r²SCAN": 0.23, "LAK": 0.22, "HSE06": 0.22}}, {"nucleus": "⁷¹Ga of atom 68", "is": "the nearest metal to an H on metal", "neighbours": "O at 1.84, 1.85 and 1.89 Å; H at 1.59 Å; nearest metal In at 2.99 Å", "from_the_defect_Å": 1.59, "in_the_perfect_film": "O at 1.83, 1.84, 1.85 and 1.87 Å; nearest metal In at 2.96 Å", "moved_from_there_Å": 0.06, "in_the_perfect_film_in_r²SCAN": {"C_Q_MHz": 23.6, "η": 0.8}, "C_Q_MHz": {"r²SCAN": 21.8, "LAK": 21.7, "HSE06": 22.5}, "η": {"r²SCAN": 0.79, "LAK": 0.78, "HSE06": 0.78}}], "other_atoms_within_4_Å": {"columns": "the atom (and its neighbours), its distance from the defect in Å, C_Q in MHz in the perfect film in r²SCAN, the same here in r²SCAN, LAK and HSE06, and η here in r²SCAN", "rows": ["In 2 (6 O) 2.31 329 -342 -342 -364 0.57", "In 1 (5 O, was 6 O) 2.38 -140 193 192 205 0.58", "O 116 (In2Ga, was In2Ga2) 2.46 -2.28 5.47 5.18 5.68 0.46", "O 85 (In3) 2.67 5.18 5.39 5.10 5.65 0.63", "O 163 (In2Ga2, was InGa2) 2.70 -3.92 -4.04 -3.84 -4.14 0.59", "O 144 (In2Ga) 2.75 3.92 4.17 3.91 4.36 0.36", "In 11 (6 O) 2.78 -292 -349 -347 -368 0.86", "O 106 (In3Ga) 2.81 2.92 2.66 2.52 2.74 0.51", "O 136 (In4) 2.88 -1.77 -2.56 -2.43 -2.71 0.50", "O 139 (In2Ga) 3.05 4.75 4.81 4.48 5.05 0.80", "O 86 (In2Ga) 3.32 5.21 5.31 4.97 5.51 0.20", "O 137 (In4) 3.41 3.94 3.77 3.51 3.94 0.83", "In 49 (4 O) 3.44 -291 -273 -270 -290 0.41", "O 167 (In2Ga2) 3.59 2.22 2.10 1.93 2.24 0.60", "In 38 (6 O) 3.62 297 296 292 312 0.13", "O 174 (In2Ga) 3.83 5.37 5.29 4.88 5.52 0.28"]}, "run_times": ["r²SCAN ground state, with core levels and field gradients, in VASP, 2 runs (180 atoms): 640 to 891 s each on 16 vCPUs (AMD EPYC, Intel Xeon).", "LAK ground state, with core levels and field gradients, in VASP (180 atoms): 846 s on 16 vCPUs (Intel Xeon).", "HSE06 ground state, with core levels and field gradients, in VASP (180 atoms): 4,096 s on 16 vCPUs (AMD EPYC)."]}